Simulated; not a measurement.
{"material": "amorphous Al₅₀Y₃₈Zr₁₂ oxide", "nominal_atomic_percent": {"Al": 19.53, "O": 60.94, "Y": 14.84, "Zr": 4.69}, "how_its_cells_were_made": "The learned potential PET-MAD-S 1.6 cooled 6 melts of about 99 atoms (starting temperature 3500 to 4100 K) at 77 to 90 K/ps, with its pressure corrected to DFT's, to 45% of their starting temperature, and then to 300 K in a few ps. VASP, in r²SCAN+rVV10 without spin, then relaxed each glass's atoms and volume at 0 K. Springs kept the hot anions from pairing. So fast a quench leaves more disorder than a real glass has, and the composition may really crystallise or unmix.", "cell": "Number 3 of 6. One cell's values scatter about the glass's.", "atoms_in_the_cell": {"Al": 19, "O": 59, "Y": 15, "Zr": 4}, "structure": {"method": "A learned potential's quench, last relaxed in r²SCAN+rVV10 by our DFT code.", "cubic_cell_side_angstrom": 10.615, "positions_angstrom": {"Al": [[10.33, 2.11, 2.69], [3.91, 2.67, 2.74], [6.34, 3.82, 9.81], [3.62, 3.05, 8.57], [8.95, 6.54, 1.54], [10.45, 6.37, 6.15], [5.04, 3.82, 6.14], [1.51, 7.45, 1.27], [2.18, 0.52, 3.62], [8.09, 8.14, 6.97], [9.9, 2.93, 7.81], [1.45, 6.71, 4.14], [1.5, 0.92, 7.65], [3.95, 1.2, 5.99], [2.16, 8.61, 6.59], [5.15, 9.19, 5.65], [7.9, 3.08, 5.75], [4.39, 5.62, 4.02], [9.41, 4.47, 3.71]], "O": [[8.83, 1.24, 2.37], [10.38, 4.22, 8.9], [1.06, 10.01, 6.86], [1.03, 7.65, 5.59], [5.35, 0.2, 6.31], [1.03, 5.1, 6.65], [0.14, 1.81, 0.9], [0.46, 2.06, 6.81], [2.69, 5.49, 4.35], [5.18, 6.97, 3.27], [3.6, 10.55, 9.86], [0.88, 0.57, 9.2], [5.36, 8.42, 8.84], [3.12, 10.42, 2.33], [10.45, 7.34, 1.97], [8.93, 4.03, 6.82], [3.51, 2.4, 1.02], [3.83, 6.31, 9.22], [0.44, 0.29, 3.39], [5.08, 9.13, 0.84], [9.01, 5.67, 0.02], [3.8, 8.22, 6.13], [5.43, 5.37, 5.43], [6.84, 4.91, 8.53], [3.38, 7.33, 0.97], [7.27, 2.8, 0.34], [4.03, 2.75, 5.15], [1.3, 8.98, 0.33], [7.76, 7.43, 8.55], [8.22, 5.72, 2.92], [10.31, 6.89, 7.99], [9.22, 9.79, 10.53], [6.38, 2.82, 6.61], [5.56, 1.97, 2.69], [3.98, 4.35, 7.42], [2.41, 3.79, 9.6], [5.57, 9.44, 3.92], [8.77, 6.96, 5.85], [3.1, 1.68, 7.51], [6.87, 0.28, 9.59], [0.01, 5.63, 4.37], [8.59, 9.45, 4.06], [4.48, 4.38, 2.75], [5.14, 2.64, 9.33], [8.82, 1.88, 8.74], [6.51, 8.17, 6.15], [5.82, 4.94, 0.44], [2.26, 2.28, 3.34], [7.91, 7.96, 1.68], [9.85, 3.86, 2.11], [10.36, 2.91, 4.3], [8.22, 1.32, 5.58], [1.44, 5.87, 0.37], [8.83, 9.7, 7.24], [2.14, 7.83, 2.99], [7.81, 3.66, 4.15], [2.11, 8.14, 8.33], [2.86, 0.15, 5.15], [7.1, 0.01, 1.37]], "Y": [[5.23, 0.96, 0.42], [0.34, 3.99, 0.3], [7.3, 7.54, 3.99], [9.94, 0.03, 5.45], [1.98, 0.65, 0.47], [1.6, 3.63, 5.2], [0.07, 9.15, 8.95], [3.69, 5.09, 0.52], [7.03, 8.83, 10.4], [7.05, 0.56, 3.52], [9.66, 9.44, 2.1], [5.38, 6.53, 7.68], [1.76, 5.76, 8.53], [6.74, 3.96, 2.21], [7.14, 0.84, 7.57]], "Zr": [[4.14, 8.6, 2.5], [8.76, 5.6, 8.65], [3.68, 8.49, 9.82], [8.5, 1.13, 0.18]]}}, "density": {"method": "The volume that VASP's r²SCAN+rVV10 gave after the learned potential's quench.", "known_error": "It was 4% from the measured density (root mean square) in 45 oxide glasses and dense films.", "g_per_cm3": 4.38}, "thermal_conductivity": {"method": "Calculated by the harmonic theory of Allen and Feldman, in r²SCAN+rVV10 without spin, by our plane-wave PAW DFT code. That relaxed the cell's atoms again at its volume, to 0.003 eV/Å, and found its force constants by perturbation theory, at 500 eV and Γ. They were interpolated to 4×4×4 wavevectors, with the long-ranged forces of the Born charges. A mode's diffusivity sums its couplings to the others by the heat flux, and we gave that sum's delta function a Gaussian's standard deviation of 1.3 meV, which is four spacings of the lower half of the modes. The modes have Bose–Einstein statistics, and the structure is frozen at every temperature. Anharmonicity, the long free paths of sound waves, any electrons' heat and a film's interfaces are left out.", "known_error": "It usually reads low, and it failed its check on films. For about 55 bulk oxide glasses at room temperature, it gave a median 0.8 of the measured value, and 0.65 to 1.1 for eight in ten. About a quarter of those were measured as diffusivities, which we multiplied by our own heat capacities. For 19 oxide and nitride films the median was 0.8 too, but that range was 0.5 to 1.6, and it predicted the changes between one laboratory's films no better than assuming none. In–Zn and In–Ga–Zn oxides read 0.45 to 0.75, and no oxide of Hf or Zr could be checked. Other temperatures are nearly unchecked, and the cold values can be much lower still, as Si₃N₄'s was at 100 K.", "at_300_k_w_per_m_k": 1.05, "along_x_y_and_z_at_300_k_w_per_m_k": [1.13, 1.0, 1.02], "by_temperature_w_per_m_k": {"100 K": 0.485, "150 K": 0.7, "200 K": 0.857, "250 K": 0.969, "300 K": 1.05, "400 K": 1.15, "500 K": 1.21, "600 K": 1.24}}, "dielectric_response": {"method": "Perturbation theory in r²SCAN+rVV10 by our DFT code, on a shifted 2×2×2 mesh, with the ions' part from the harmonic modes at Γ. One soft mode can dominate that part in a cell.", "known_error": "These weren't themselves checked against measurements. In 356 oxide cells both constants were a median 2% above those of a method in VASP, whose static constant erred by about 25% against measured oxides. That one was 1.6 to 1.8 times too high for five of nine films with much La or Zr, and only 0.4 to 0.6 of the four highest measured constants, those of Nb₂O₅, SrTa₂O₆, LaLuO₃ and a bismuth borate.", "electronic_dielectric_constant": 3.5, "static_dielectric_constant": 15.9, "mean_born_charges_e": {"Al": 2.74, "O": -2.14, "Y": 3.71, "Zr": 4.62}}, "run_times": ["r²SCAN+rVV10 relaxation, perturbation theory with a field and Allen–Feldman sums in our DFT code (97 atoms): 451 s on 16 vCPUs (AMD EPYC)."]}